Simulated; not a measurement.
{"formula": "BaCu3InS4", "space_group": "Ama2", "property": "band gap under pressure", "method": {"name": "r²SCAN, from cells of slightly less and more volume with the shape and atoms relaxed, at 0 K", "program": "dft", "known_error": "In our tests of r²SCAN on nine mostly stiff crystals without moments, the gap's dE/d ln V was on average 1.0 eV from the measured one and its dE/dP 7 meV per GPa, though a soft crystal's error per GPa can be many times that."}, "notes": ["The remaining notes are on the crystal's structure and ground state.", "r²SCAN puts Cu's and Ag's filled d levels too high, so such a compound's gap is typically 0.6 to 1.1 eV too narrow, and can close."], "caution": "Some of these results are doubtful; see the notes after them.", "structure": {"cell": {"a": 10.557, "b": 10.763, "c": 6.684}, "sites": [["Ba", "4a", 0, 0, 0], ["Cu", "4b", 0.25, 0.1126, 0.2976], ["Cu", "8c", 0.1234, 0.2136, 0.5879], ["In", "4b", 0.25, 0.3653, 0.0888], ["S", "4b", 0.25, 0.0754, 0.7508], ["S", "4b", 0.25, 0.4056, 0.7296], ["S", "8c", 0.0738, 0.248, 0.2547]], "relaxed_in": "r²SCAN", "starting_structure": "a calculated one from the Open Quantum Materials Database"}, "values": {"gap_slope_with_pressure_meV_per_GPa": 42.4, "gap_slope_with_log_volume_eV": -2.48, "least_direct_gap_slope_with_log_volume_eV": -1.74, "hydrostatic_bulk_modulus_GPa": 58.6}, "ground_state": {"method": "r²SCAN", "program": "dft", "energy_above_hull_meV_per_atom": 12, "band_gap_eV": 1.15, "magnetic_order": "none"}, "notes_on_the_results": {"notes": ["With 2% less and more volume (steps of 0.02 in ln V), and the shape and atoms relaxed, the pressure changes by +1.25 and −1.10 GPa, which is a bulk modulus of 58.6 GPa. Each 1% of volume changes a by 0.24%, b by 0.36% and c by 0.40%.", "The r²SCAN gap changes by +53 meV when squeezed and by −46 meV when stretched, so dE/d ln V is −2.48 eV and dE/dP is 42.4 meV per GPa.", "The least direct gap changes by +36 meV when squeezed and by −33 meV when stretched, so its dE/d ln V is −1.74 eV and its dE/dP is 29.6 meV per GPa.", "Its elastic constants didn't settle whether the structure is mechanically stable, and these results are for it with its symmetry kept."]}, "run_times": {"this_property": ["r²SCAN relaxation in a fixed cell, 6 runs (18 atoms, 108 k-points): from 22 s (2 steps) to 45 s (6 steps) on 16 vCPUs (AMD EPYC), summing to 3.5 min.", "r²SCAN single point with band energies, 3 runs (18 atoms, 32 k-points, bands at 23 k-points): 23 to 35 s each on 4 vCPUs (AMD EPYC), summing to 90 s.", "Together these used 63 vCPU-minutes."]}}